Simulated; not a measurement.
{"formula": "Zr6CO2", "space_group": "P-31m", "property": "Bader charges", "method": {"name": "r²SCAN, with Bader's analysis of the density", "program": "our DFT code", "known_error": "In our tests on over 100 crystals, our DFT code's and VASP's mean charges of an element differed by 0.01 e in the median, and by about 0.3 e at most, in perchlorates, where our DFT code's match a calculation with all the electrons."}, "notes": ["A Bader charge is not an oxidation state: in a salt it's usually smaller, and in an alloy it also counts how the atoms share the space.", "Our own script averages the atoms' charges, and gives any maximum of the density on a bond between two like atoms of a non-metal or metalloid to those atoms.", "Electrons between the atoms, as in an electride, count as an atom's unless the density has a maximum there."], "values": {"mean_charges_e": {"Zr": 0.89, "C": -2.32, "O": -1.51}, "mean_basin_volumes_Å3": {"Zr": 18.3, "C": 14.5, "O": 10.9}}, "structure": {"cell": {"a": 5.683, "c": 5.229}, "sites": [["Zr", "6k", 0.33, 0, 0.2498], ["C", "1a", 0, 0, 0], ["O", "2d", "1/3", "2/3", 0.5]], "relaxed_in": "r²SCAN", "starting_structure": "a calculated one, made by putting other elements into a structure from the Materials Project or the Crystallography Open Database and relaxing it with the learned potential PET-OMat"}, "ground_state": {"method": "r²SCAN", "program": "our DFT code", "energy_above_hull_meV_per_atom": 71, "magnetic_order": "none"}, "run_times": {"this_property": ["Our DFT code, r²SCAN single point with Bader charges (9 atoms, 768 k-points): 32 s on 4 vCPUs (AMD EPYC)."]}}